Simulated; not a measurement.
{"formula": "Ca2GaSn", "space_group": "P2_1/m", "property": "plasma frequency and Fermi velocity", "method": {"name": "r²SCAN", "program": "The DFT code and BoltzTraP2 26.3.1", "known_error": "In our tests on 28 metals, its plasma frequencies missed the measured ones by 13% in the median and were mostly too high, most of all in the magnets Fe and FeSn, at 1.7 and 2.6 times the measured."}, "notes": ["BoltzTraP2 interpolated the bands from 1850 irreducible k-points. The sums over the Fermi surface are at 300 K, without spin–orbit coupling. The plasma frequency is Drude's, unscreened. All electrons are taken to have one mean free path λ, which isn't calculated. Correlations that make electrons heavier are left out."], "caution": "The crystal's structure or ground state is in some doubt; see the notes after the results.", "values": {"plasma_frequency_eV": 2.61, "rms_fermi_velocity_1e5_m_per_s": 4.48, "resistivity_times_mean_free_path_1e-16_ohm_m2": 34.7, "lowest_plasma_frequency_eV": 1.47, "highest_plasma_frequency_eV": 3.51, "resistivity_times_mean_free_path_along_best_axis_1e-16_ohm_m2": 21.1, "resistivity_times_mean_free_path_along_worst_axis_1e-16_ohm_m2": 81.8}, "structure": {"cell": {"a": 6.132, "b": 4.336, "c": 8.923, "beta": 107.41}, "sites": [["Ca", "2e", 0.2023, 0.25, 0.4263], ["Ca", "2e", 0.7162, 0.25, 0.9342], ["Ga", "2e", 0.1347, 0.25, 0.789], ["Sn", "2e", 0.64, 0.25, 0.2854]], "relaxed_in": "r²SCAN", "starting_structure": "a calculated one from the Alexandria database"}, "ground_state": {"method": "r²SCAN", "program": "dft", "energy_above_hull_meV_per_atom": 23, "magnetic_order": "none"}, "notes_on_the_results": {"notes": ["The plasma frequency is 3.51 eV at 20° from the normal to the ab plane, 2.44 along b and 1.47 at 20° from a, with a root mean square of 2.61. On their own k-mesh, these sums have 0.37 states per eV and atom at the Fermi level.", "The resistivity times λ is 21.1 × 10⁻¹⁶ Ω m² at 20° from the normal to the ab plane, 37.3 along b and 81.8 at 20° from a, with a harmonic mean of 34.7.", "The remaining notes are on the crystal's structure and ground state.", "Another structure of this formula, one from the Materials Project in space group Amm2, lies 6 meV per atom below the crystal."]}, "run_times": {"this_property": ["r²SCAN single point with band energies, 7 runs (8 atoms, 240 k-points): from 12 s (bands at 270 k-points) to 35 s (bands at 1,850 k-points) on 16 vCPUs (AMD EPYC), summing to 2.1 min.", "BoltzTraP2, band interpolation and Boltzmann transport, 4 runs (8 atoms): from 3 s (5 bands, 95 irreducible k-points) to 15 s (6 bands, 1,850 irreducible k-points) on 4 vCPUs (Intel Xeon), summing to 25 s.", "Together these used 35 vCPU-minutes."]}}